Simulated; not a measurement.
{"formula": "Cr2Fe", "space_group": "Fmmm", "property": "relaxed structure and formation energy", "method": {"name": "r²SCAN", "program": "dft", "known_error": "On magnetic metals in our tests, it missed measured formation enthalpies by 0.08 eV per atom and volumes by 2% on average. Its competing phases and elements may have used any of our builds. Put on one zero, their energies agreed within 0.13 meV per atom in nine of ten, but about one magnetic run in fifty ended in another state."}, "notes": ["A learned potential took the relaxation's first steps, and DFT finished it. No distortion of lower symmetry was looked for, except any that an order of spins or orbitals brings, so the crystal may be unstable against one.", "The hull is built from a list of measured and predicted phases of these elements, in the same method. Most of those were relaxed by a learned potential and then loosely by DFT, which in a few left the potential's cell as it was.", "In our tests the cohesive energies of 22 transition metals missed by 0.4 eV per atom on average, and a compound carries its elements' errors in proportion.", "The states at the Fermi level are averaged over about 0.1 eV.", "The formation energy is relative to antiferromagnetic bcc Cr and ferromagnetic bcc Fe.", "r²SCAN puts the magnetic metals Cr, Fe and Co too low in energy beside many of their compounds, so one that has been made can seem unstable, most of all where that element is among its competing phases. In our tests, the formation energies of CoSb, Co₂P, Zr₂Co, HfCo₂, FeGe, FeSi and Cr₃Si lay about 0.1 to 0.2 eV per atom above measured ones, but those of Pt's alloys with Cr or Fe (CrPt₃, FePt, FePt₃ and Fe₃Pt) lay about as far below.", "r²SCAN can give a metal moments that are too large, or that the real one lacks, and can choose the wrong order.", "r²SCAN's large moments on Cr made several metals' volumes over 5% too large in our tests."], "caution": "Some of these results are doubtful; see the notes after them.", "structure": {"cell": {"a": 2.915, "b": 4.252, "c": 12.537}, "sites": [["Cr", "8i", 0, 0, 0.3346], ["Fe", "4a", 0, 0, 0]], "relaxed_in": "r²SCAN", "before_relaxation": {"source": "a calculated one from the Alexandria database", "space_group": "Fmmm", "cell": {"a": 2.889, "b": 3.939, "c": 12.049}, "sites": [["Cr", "8i", 0, 0, 0.3333], ["Fe", "4a", 0, 0, 0]]}}, "values": {"formation_energy_eV_per_atom": 0.231, "energy_above_hull_meV_per_atom": 231, "cohesive_energy_eV_per_atom": 3.65, "band_gap_eV": 0.0, "states_at_fermi_level_per_eV_per_atom": 0.33, "unenhanced_sommerfeld_coefficient_mJ_per_K2_per_mol_of_atoms": 0.77, "density_g_per_cm3": 6.83, "volume_Å3_per_atom": 12.95, "magnetic_order": "antiferromagnetic", "kind_of_order_is_decided_in_this_method": true, "net_moment_μB_per_formula_unit": 0.0, "dimensions_of_bonding": 3, "is_polar": false, "nearest_neighbours_Å": {"Cr–Fe": 2.53}, "neighbours": {"Cr": "4 Fe (2 at 2.53 and 2 at 2.97 Å) and 10 Cr (6 at 2.57 to 2.58 and 4 at 2.91 to 3.00 Å)", "Fe": "8 Cr (4 at 2.53 and 4 at 2.97 Å) and 6 Fe (4 at 2.58 and 2 at 2.91 Å)"}, "lowest_mixture_of_other_formulas": [{"formula": "Cr", "share_of_atoms": 0.667}, {"formula": "Fe", "share_of_atoms": 0.333}], "energy_above_that_mixture_meV_per_atom": 231}, "notes_on_the_results": {"notes": ["In a separate calculation of its elastic constants at 0 K, a strain lowered the structure's energy, so it came out mechanically unstable. These values are for it undistorted.", "Another structure of this formula, one from the Materials Project in space group Fd-3m, lies 269 meV per atom above the crystal."]}, "run_times": {"relaxation_and_ground_state": ["The learned potential PET-OMat, first guess at the structure, which DFT may not use (3 atoms): 7 s on 4 vCPUs (AMD EPYC).", "r²SCAN single point, 39 runs: from 6 s (3 atoms, 240 k-points, spin-polarised) to 33 s (12 atoms, 288 k-points, spin-polarised, light settings) on 4 vCPUs (Intel Xeon), summing to 7.3 min.", "r²SCAN single point, 2 runs (6 atoms, 588 k-points, spin-polarised, light settings): 9 to 13 s each on 16 vCPUs (Intel Xeon).", "r²SCAN relaxation, 5 runs (3 atoms, 1,125 k-points, spin-polarised): from 11 s (2 steps) to 25 s (8 steps) on 4 vCPUs (Intel Xeon), summing to 98 s.", "r²SCAN relaxation, 9 runs (spin-polarised): from 6 s (6 atoms, 675 k-points, 5 steps) to 38 s (3 atoms, 6,561 k-points, 7 steps) on 16 vCPUs, summing to 2.2 min.", "r²SCAN single point with band energies (6 atoms, 1,056 k-points, bands at 432 k-points, spin-polarised): 9 s on 16 vCPUs (AMD EPYC).", "Together these used 80 vCPU-minutes."]}}